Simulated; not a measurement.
{"formula": "Y2O2(CO3)", "space_group": "Ama2", "property": "Bader charges", "method": {"name": "r²SCAN, with Bader's analysis of the density", "program": "our DFT code", "known_error": "In our tests on over 100 crystals, our DFT code's and VASP's mean charges of an element differed by 0.01 e in the median, and by about 0.3 e at most, in perchlorates, where our DFT code's match a calculation with all the electrons."}, "notes": ["Sites are numbered by element in the order of the structure's list, and are given only where an element's atoms differ by 0.05 e or more.", "A Bader charge is not an oxidation state: in a salt it's usually smaller, and in an alloy it also counts how the atoms share the space.", "Our own script averages the atoms' charges, and gives any maximum of the density on a bond between two like atoms of a non-metal or metalloid to those atoms.", "The remaining notes are on the crystal's structure and ground state.", "The gap in r²SCAN is typically 20 to 30% too narrow, by our tests."], "caution": "The crystal's structure or ground state is in some doubt; see the notes after the results.", "structure": {"cell": {"a": 15.093, "b": 6.591, "c": 3.899}, "sites": [["Y", "8c", 0.0933, 0.1672, 0], ["C", "4b", 0.25, 0.0359, 0.3851], ["O", "4b", 0.25, 0.1265, 0.0981], ["O", "8c", 0.0575, 0.3315, 0.5021], ["O", "8c", 0.1744, 0.4929, 0.0208]], "relaxed_in": "r²SCAN", "starting_structure": "a calculated one from the Open Quantum Materials Database"}, "values": {"mean_charges_e": {"Y": 2.27, "C": 2.38, "O": -1.38}, "charges_of_unlike_sites_e": {"O1": -1.32, "O2": -1.45, "O3": -1.35}, "mean_basin_volumes_Å3": {"Y": 12.4, "C": 3.3, "O": 13.8}}, "ground_state": {"method": "r²SCAN", "program": "our DFT code", "energy_above_hull_meV_per_atom": 34, "magnetic_order": "none"}, "notes_on_the_results": {"notes": ["The remaining notes are on the crystal's structure and ground state.", "The crystal lies 34 meV per atom above another structure of this formula, one built by analogy with a form of La₂CO₅, in space group C2/c."]}, "run_times": {"this_property": ["Our DFT code, r²SCAN single point with Bader charges (16 atoms, 192 k-points): 31 s on 4 vCPUs (AMD EPYC)."]}}